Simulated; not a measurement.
{"material": "ErAu₂ on GaN(0001)", "family": "contacts to nitride semiconductors", "design": {"semiconductor": "GaN", "face": "(0001)", "contact": "ErAu2"}, "name": "ErAu₂ on GaN(0001)", "semiconductor": "GaN", "semiconductor_face": "(0001)", "contact": "ErAu2", "contact_structure": "relaxed from COD 1510393", "contact_space_group": "I4/mmm", "spin": "none, so any magnetic order is left out", "terminating_element": null, "segregated_element": null, "method": "Periodic cells of alternating semiconductor and contact, each with two interfaces and its own orientation of the contact, which takes the strain. The learned potential PET-MAD chose each cell's endings and arrangement. Our DFT code then relaxed all but the semiconductor's middle in r²SCAN (PAW, 480 eV). A barrier joins r²SCAN's Fermi level to the bulk's HSE06 band edges through the electrostatic potential in that middle, with spin–orbit coupling in the valence edge. It is the named face's, and the interface energy is the mean of that face's and the opposite one's. The interface energy is against the bulk semiconductor and the strained contact, whose strain energy is the learned potential's, at the chemical potentials given, which are in the middle of any range that is left free, and against the pure element for any added atoms. That with no reservoir has each cell at the potentials that favour it least, of those that the two crystals allow. A relaxation has settled once its forces are under 0.12 eV/Å and the next step promises under 0.03 eV, or once they are under 0.35 eV/Å and two steps have gained under 0.03 eV.", "check_against_measurements": {"summary": "This method failed its comparison with measurements on such contacts. Against published electron barriers of 13 contacts on GaN and AlN, it was 1.16 eV off (root mean square), though studies of n-type and p-type layers differ by more than that among themselves. Within one study, the difference between two contacts was 1.00 eV off, which is worse than the 0.42 eV of predicting none. AlGaN₂, BN, most compounds and interface energies are unchecked. That comparison came before the search was made to favour stoichiometric faces, and a rerun of most of its cases was still worse than predicting none. The calculated gaps of GaN and AlN are 3.15 and 5.61 eV, against a measured 3.43 (Liu et al., MRS Proceedings) and 6.02 (Physical Review B 82, 075208, 2010). So these values are this method's, and aren't known to be a real contact's.", "properties": {}}, "known_limit": "Where our DFT code holds a lanthanide's 4f shell in the core, it uses pslibrary's PAW files with an added f projector. That projector was set by agreement with VASP, so a repeat in VASP isn't wholly independent.", "notes": ["on this polar face the barrier is rough, as the potential's slope in the semiconductor's middle is followed in a straight line to the face", "the 4f electrons of Er are held in the core, as for a trivalent atom", "every interface is clean and at 0 K; the search lets the outer 3 to 4 Å of each crystal mix, which for a reactive metal can take up most or all of the contact, as that may be only 11 Å thick", "the search is short and can miss the lowest arrangement, and the barriers have no image lowering or band bending", "the k-mesh is shifted to leave out the zone's centre, so states at a band's very edge aren't sampled; a negative barrier means that the Fermi level lies in the band, and its size is rough", "VASP supplied the band edges' small steps from the k-mesh to the true extrema, and the spin–orbit shift", "the learned potential was given Y in place of Er", "in choosing the cells, any more or less N than a stoichiometric face has was priced at whichever end of the semiconductor's range of chemical potentials favours it least", "the search could add or remove outer atoms, so the element that meets the contact needn't be the one that usually ends this face"], "caution": "Some of these results are doubtful; see the notes after them.", "electron_barrier_eV": -0.3, "hole_barrier_eV": 3.46, "hse06_band_gap_eV": 3.15, "interface_energy_J_per_m2": 1.06, "interface_energy_with_no_reservoir_J_per_m2": 2.35, "values_are": "means over the cells", "cells_without_a_result": 0, "barrier_standard_error_eV": 0.27, "barrier_standard_error_is": "from the 0.27 eV by which such a contact's cells usually scatter", "chemical_potentials_against_the_elements_eV": {"Ga": -0.65, "N": -0.65, "Er": -1.45, "Au": -0.73}, "cells": [{"contact_face": "(001)", "contact_strains_percent": [6.0, 2.0], "area_angstrom2": 44.0, "formula": "Au18Er13Ga43N45", "electron_barrier_eV": -0.3, "hole_barrier_eV": 3.46, "interface_energy_J_per_m2": 1.06, "rough_electron_barrier_at_the_opposite_face_eV": 0.91, "depth_of_the_deepest_atom_whose_bonding_differs_from_the_bulks_angstrom": 5.2, "k_mesh": [6, 4, 1], "largest_force_eV_per_angstrom": 0.267, "relaxation_settled": false, "thickest_mixed_layer_angstrom": 1.7, "contact_atoms": 31, "contact_atoms_over_3.6_angstrom_from_the_semiconductors": 19, "structure_from_the_learned_potential": {"lattice_angstrom": [[0.0, 5.523, 0.0], [-7.971, -2.761, 0.0], [1.828, -0.391, 39.101]], "species": ["Au", "Au", "Au", "Au", "Au", "Au", "Er", "Er", "Er", "N", "N", "N", "N", "N", "Ga", "Ga", "Ga", "Ga", "Ga", "N", "N", "N", "N", "N", "Ga", "Ga", "Ga", "Ga", "Ga", "N", "N", "N", "N", "N", "Ga", "Ga", "Ga", "Ga", "Ga", "N", "N", "N", "N", "N", "Ga", "Ga", "Ga", "Ga", "Ga", "N", "N", "N", "N", "N", "Ga", "Ga", "Ga", "Ga", "Ga", "N", "N", "N", "N", "N", "Ga", "Ga", "Ga", "Ga", "Ga", "N", "N", "N", "N", "N", "Ga", "Ga", "Ga", "Ga", "Ga", "Ga", "Ga", "Ga", "N", "N", "N", "N", "N", "Ga", "Ga", "Er", "Ga", "N", "N", "N", "N", "Ga", "Ga", "N", "Er", "Er", "Er", "Au", "Au", "Au", "Au", "Au", "Au", "Er", "Er", "Er", "Au", "Au", "Au", "Au", "Au", "Au", "Er", "Er", "Er"], "cartesian_positions_angstrom": [[-3.678, 1.283, -15.633], [-1.046, 4.048, -15.63], [-6.332, -1.526, -15.586], [-6.341, 1.113, -14.096], [-1.026, 1.293, -14.072], [-3.684, 4.066, -14.087], [-3.736, 1.282, -12.64], [-0.973, 4.028, -12.634], [-6.348, -1.697, -12.494], [-7.956, 2.715, -10.855], [-4.785, 2.721, -10.851], [-6.374, -0.11, -10.79], [-1.617, 2.849, -10.714], [-3.16, 0.094, -10.707], [-6.37, 1.745, -10.126], [-0.057, 1.822, -10.082], [-4.716, -0.932, -10.076], [-1.619, 4.688, -9.952], [-3.159, 1.93, -9.946], [-6.373, 1.827, -8.166], [-0.009, 1.83, -8.138], [-4.768, -0.93, -8.134], [-1.588, 4.62, -8.056], [-3.188, 1.86, -8.051], [-6.375, -0.007, -7.489], [-7.943, 2.763, -7.454], [-4.805, 2.764, -7.452], [-3.2, 0.004, -7.428], [-1.575, 2.766, -7.429], [-6.376, -0.0, -5.539], [-3.192, 0.0, -5.5], [-4.789, 2.762, -5.515], [0.009, 0.001, -5.517], [-1.587, 2.762, -5.5], [0.009, 1.841, -4.862], [-4.788, -0.92, -4.862], [-6.375, 1.835, -4.863], [-1.589, 4.607, -4.861], [-3.19, 1.846, -4.861], [0.0, 1.841, -2.917], [-4.783, -0.92, -2.917], [-6.377, 1.841, -2.917], [-1.594, 4.602, -2.917], [-3.188, 1.841, -2.917], [-6.377, 0.0, -2.277], [-3.188, 0.0, -2.277], [-4.783, 2.761, -2.277], [0.0, 0.0, -2.277], [-1.594, 2.761, -2.277], [-6.377, 0.0, -0.32], [-3.188, 0.0, -0.32], [-4.783, 2.761, -0.32], [0.0, 0.0, -0.32], [-1.594, 2.761, -0.32], [0.0, 1.841, 0.32], [-4.783, -0.92, 0.32], [-6.377, 1.841, 0.32], [-1.594, 4.602, 0.32], [-3.188, 1.841, 0.32], [0.0, 1.841, 2.277], [-4.783, -0.92, 2.277], [-6.377, 1.841, 2.277], [-1.594, 4.602, 2.277], [-3.188, 1.841, 2.277], [-6.377, 0.0, 2.917], [-3.188, 0.0, 2.917], [-4.783, 2.761, 2.917], [0.0, 0.0, 2.917], [-1.594, 2.761, 2.917], [-6.346, 0.007, 4.861], [-3.175, -0.019, 4.923], [-4.796, 2.734, 4.972], [-0.008, 0.017, 4.888], [-1.624, 2.789, 4.876], [0.015, 1.859, 5.549], [-4.774, -0.918, 5.492], [-6.445, 1.826, 5.501], [-1.566, 4.629, 5.561], [-3.171, 1.805, 5.461], [-4.813, 2.584, 7.766], [-1.262, 2.529, 7.568], [-6.646, -0.266, 7.767], [-6.453, 1.706, 7.571], [-4.85, -1.046, 7.539], [-1.521, 4.492, 7.595], [-3.126, 1.676, 7.693], [-0.112, 1.771, 8.944], [-3.193, -0.334, 8.319], [-7.938, 2.499, 8.621], [-2.694, 1.912, 10.183], [-7.671, -1.14, 10.777], [-3.004, -0.394, 10.28], [-7.603, -3.118, 10.56], [-6.186, -0.289, 11.544], [-4.411, 2.483, 11.339], [-6.127, 1.681, 11.629], [-4.447, -1.087, 11.562], [-1.25, 2.293, 11.94], [-1.366, -0.863, 11.883], [-7.26, -0.482, 13.607], [-3.294, 2.022, 13.448], [-6.308, 2.204, 14.198], [-3.858, -0.795, 14.107], [-1.216, 0.175, 14.685], [-1.844, 3.264, 15.97], [-7.113, -1.75, 16.333], [-4.595, 0.924, 16.154], [-1.894, 0.794, 17.567], [-7.18, 0.918, 17.564], [-4.462, -1.87, 17.491], [-7.165, -1.862, 19.124], [-4.526, 0.886, 19.052], [-1.86, 3.585, 19.0], [-1.853, 0.873, 20.54], [-7.174, 0.886, 20.537], [-4.512, -1.888, 20.523], [-4.516, 0.869, 22.019], [-1.867, 3.635, 22.002], [-7.16, -1.881, 22.048]]}, "structure_relaxed_in_r2scan": {"lattice_angstrom": [[0.0, 5.523, 0.0], [-7.971, -2.761, 0.0], [2.741, -0.639, 38.536]], "species": ["Au", "Au", "Au", "Au", "Au", "Au", "Er", "Er", "Er", "N", "N", "N", "N", "N", "Ga", "Ga", "Ga", "Ga", "Ga", "N", "N", "N", "N", "N", "Ga", "Ga", "Ga", "Ga", "Ga", "N", "N", "N", "N", "N", "Ga", "Ga", "Ga", "Ga", "Ga", "N", "N", "N", "N", "N", "Ga", "Ga", "Ga", "Ga", "Ga", "N", "N", "N", "N", "N", "Ga", "Ga", "Ga", "Ga", "Ga", "N", "N", "N", "N", "N", "Ga", "Ga", "Ga", "Ga", "Ga", "N", "N", "N", "N", "N", "Ga", "Ga", "Ga", "Ga", "Ga", "Ga", "Ga", "Ga", "N", "N", "N", "N", "N", "Ga", "Ga", "Er", "Ga", "N", "N", "N", "N", "Ga", "Ga", "N", "Er", "Er", "Er", "Au", "Au", "Au", "Au", "Au", "Au", "Er", "Er", "Er", "Au", "Au", "Au", "Au", "Au", "Au", "Er", "Er", "Er"], "cartesian_positions_angstrom": [[-3.668, 1.432, -15.574], [-1.007, 4.198, -15.533], [-6.313, -1.367, -15.534], [-6.318, 1.098, -13.972], [-1.008, 1.274, -13.942], [-3.654, 4.079, -13.959], [-3.712, 1.288, -12.632], [-0.946, 4.021, -12.62], [-6.322, -1.667, -12.518], [-7.954, 2.706, -10.817], [-4.791, 2.72, -10.822], [-6.378, -0.125, -10.751], [-1.614, 2.853, -10.693], [-3.17, 0.104, -10.68], [-6.371, 1.741, -10.141], [-0.058, 1.811, -10.096], [-4.721, -0.937, -10.084], [-1.621, 4.686, -9.969], [-3.166, 1.932, -9.957], [-6.374, 1.824, -8.14], [-0.013, 1.827, -8.116], [-4.769, -0.932, -8.11], [-1.592, 4.62, -8.045], [-3.19, 1.861, -8.038], [-6.378, -0.012, -7.504], [-7.947, 2.759, -7.468], [-4.806, 2.761, -7.462], [-3.2, 0.005, -7.443], [-1.578, 2.766, -7.444], [-6.377, -0.002, -5.527], [-3.192, 0.001, -5.492], [-4.79, 2.761, -5.503], [0.008, -0.0, -5.506], [-1.589, 2.762, -5.492], [0.007, 1.84, -4.876], [-4.789, -0.921, -4.876], [-6.377, 1.833, -4.876], [-1.591, 4.606, -4.875], [-3.19, 1.845, -4.875], [0.0, 1.841, -2.917], [-4.783, -0.92, -2.917], [-6.377, 1.841, -2.917], [-1.594, 4.602, -2.917], [-3.188, 1.841, -2.917], [-6.377, 0.0, -2.277], [-3.188, 0.0, -2.277], [-4.783, 2.761, -2.277], [0.0, 0.0, -2.277], [-1.594, 2.761, -2.277], [-6.377, 0.0, -0.32], [-3.188, 0.0, -0.32], [-4.783, 2.761, -0.32], [0.0, 0.0, -0.32], [-1.594, 2.761, -0.32], [0.0, 1.841, 0.32], [-4.783, -0.92, 0.32], [-6.377, 1.841, 0.32], [-1.594, 4.602, 0.32], [-3.188, 1.841, 0.32], [0.0, 1.841, 2.277], [-4.783, -0.92, 2.277], [-6.377, 1.841, 2.277], [-1.594, 4.602, 2.277], [-3.188, 1.841, 2.277], [-6.377, 0.0, 2.917], [-3.188, 0.0, 2.917], [-4.783, 2.761, 2.917], [0.0, 0.0, 2.917], [-1.594, 2.761, 2.917], [-6.353, 0.002, 4.873], [-3.184, -0.004, 4.912], [-4.788, 2.738, 4.918], [0.026, 0.009, 4.871], [-1.658, 2.796, 4.824], [-0.014, 1.867, 5.505], [-4.778, -0.945, 5.513], [-6.388, 1.831, 5.55], [-1.557, 4.63, 5.505], [-3.195, 1.821, 5.544], [-4.784, 2.66, 8.245], [-1.184, 2.536, 7.505], [-6.422, -0.138, 8.02], [-6.357, 1.738, 7.555], [-4.802, -1.034, 7.512], [-1.455, 4.494, 7.484], [-3.051, 1.72, 7.608], [0.011, 1.785, 8.847], [-3.107, -0.289, 8.176], [-7.905, 2.527, 8.516], [-2.624, 1.815, 10.058], [-7.629, -1.196, 10.76], [-2.891, -0.359, 10.101], [-7.617, -3.148, 10.416], [-6.046, -0.271, 11.219], [-4.636, 2.633, 10.141], [-5.967, 1.707, 11.243], [-4.349, -1.19, 11.169], [-1.223, 2.268, 11.71], [-1.303, -0.994, 11.691], [-6.392, -0.379, 13.51], [-2.208, 1.854, 13.684], [-5.212, 2.235, 13.639], [-3.476, -0.949, 13.667], [-0.073, -0.052, 14.156], [-0.754, 3.316, 15.729], [-6.074, -1.906, 15.987], [-3.809, 0.715, 15.829], [-0.878, 0.727, 17.106], [-6.226, 0.781, 17.315], [-3.482, -2.025, 17.142], [-6.235, -1.93, 18.744], [-3.498, 0.776, 18.644], [-0.927, 3.532, 18.626], [-0.92, 0.806, 20.098], [-6.24, 0.831, 20.184], [-3.58, -1.964, 20.124], [-3.573, 0.784, 21.572], [-0.94, 3.551, 21.571], [-6.233, -1.965, 21.626]]}}], "notes_on_the_results": {"notes": ["in cell 1 one or more of the contact's atoms have at least four N neighbours, as in their nitride, which the mixed layer's thickness can miss; the barrier is that of this reacted interface", "the relaxation of cell 1 stopped before it had settled, so those values aren't a fully relaxed interface's", "at electron barriers under 0.29 eV the Fermi level is inside r²SCAN's own conduction band, whose electrons may hold the barrier up", "in its cell the two crystals have mixed, so the interface isn't abrupt: the barrier there is that of the mixed layer found, and not of the contact's own crystal and face, and the interface energy includes the heat of that reaction, as far as this thin cell and short search let it go", "the search could add or remove atoms at the chemical potentials given, as if from a reservoir, and the interface energy includes what that gained; had the two crystals been their only source, with pure elements left over, the same cells would give 2.35 J/m², or less if those elements reacted in turn"]}, "run_times": ["structure search with the learned potential PET-MAD, 2 runs (119 to 171 atoms): 588 to 816 s each on 16 vCPUs (AMD EPYC).", "r²SCAN relaxation in our DFT code (119 atoms): 882 s on 16 vCPUs (Intel Xeon).", "r²SCAN single point in our DFT code (119 atoms): 856 s on 16 vCPUs (Intel Xeon)."]}